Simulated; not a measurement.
{"formula": "Ca2NiRh3Si4", "space_group": "P-4m2", "property": "electric field gradients and quadrupole couplings", "method": {"name": "r²SCAN", "program": "our DFT code", "known_error": "In our tests on 74 crystals, none a known magnet or with a U, 83 quadrupole couplings lay typically 10% from the measured ones, but small ones can be far off, and in four salts with nearly degenerate d orbitals Fe's Mössbauer splittings were mostly 1.6 to 3 times too large."}, "notes": ["The gradients are for atoms at rest. Vzz is the tensor's principal value of largest size. A coupling is the size of eQVzz/h, for the isotope's tabulated quadrupole moment Q (Stone, IAEA, INDC(NDS)-0833, 2021). A site's number counts its element's sites in the structure's order.", "The gradient at Ni is less sure than the known error says. In our repeats of gradients over 0.3 × 10²¹ V/m² that passed our other checks, our DFT code's and VASP's sizes differed by over a quarter at 17 of 48 sites of Ni and 12 of 44 of Ir, against 4% of all others.", "The gradients are those of the magnetic state, whose order, uneven filling of the orbitals or slight distortion can give a site a gradient or an asymmetry that the structure's symmetry forbids. Where it makes a site's atoms differ, the largest is given. An NQR line leaves out the hyperfine field of that order, which would split it."], "caution": "Some of these results are doubtful; see the notes after them.", "structure": {"cell": {"a": 4.047, "c": 9.95}, "sites": [["Ca", "2g", 0, 0.5, 0.2491], ["Ni", "1a", 0, 0, 0], ["Rh", "1b", 0.5, 0.5, 0], ["Rh", "2g", 0, 0.5, 0.6303], ["Si", "1c", 0.5, 0.5, 0.5], ["Si", "1d", 0, 0, 0.5], ["Si", "2g", 0, 0.5, 0.8767]], "relaxed_in": "r²SCAN", "starting_structure": "a calculated one from the Alexandria database"}, "values": {"sites": {"Ca": {"Vzz_1e21_V_per_m2": 1.42, "asymmetry": 0.11, "Vzz_axis": "along c", "isotope": "43Ca", "quadrupole_coupling_size_MHz": 1.4, "highest_NQR_line_MHz": 0.3}, "Ni": {"Vzz_1e21_V_per_m2": -0.73, "asymmetry": 0.0, "isotope": "61Ni", "quadrupole_coupling_size_MHz": 2.86, "highest_NQR_line_MHz": 1.43}, "Rh1": {"Vzz_1e21_V_per_m2": 0.66, "asymmetry": 0.0}, "Rh2": {"Vzz_1e21_V_per_m2": -3.07, "asymmetry": 0.08}, "Si1": {"Vzz_1e21_V_per_m2": -3.13, "asymmetry": 0.0}, "Si2": {"Vzz_1e21_V_per_m2": -2.95, "asymmetry": 0.0}, "Si3": {"Vzz_1e21_V_per_m2": 1.22, "asymmetry": 0.82}}}, "ground_state": {"method": "r²SCAN", "program": "our DFT code", "energy_above_hull_meV_per_atom": 108, "magnetic_order": "antiferromagnetic", "kind_of_order_is_decided_in_this_method": false}, "notes_on_the_results": {"notes": ["At Ni, Rh1, Rh2, Si1, Si2 and Si3, a coarser mesh of k-points may change the gradient by up to a quarter, or by 0.04 × 10²¹ V/m² where it is small.", "Where the asymmetry is near 1, Vzz's sign and axis say little.", "The remaining notes are on the crystal's structure and ground state.", "The magnetic order is undecided, since the lowest states are too close to rank with confidence. DFT often gives a metal weak moments that the real one lacks, so this one's may not be real."]}, "run_times": {"this_property": ["Our DFT code, r²SCAN single point with electric field gradients, 2 runs (20 atoms, spin-polarised): 58 s (288 k-points) and 64 s (576 k-points) on 16 vCPUs (AMD EPYC)."]}}